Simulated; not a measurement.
{"series": "recombinative desorption, as the crystal changes (reaction: CH₃* + H* → CH₄(g); face: (11-20); cover of the other sites: none; site: two bonded surface atoms)", "what_changes": "the crystal", "about": "These values are gathered from the members' own records, and the series may have further members that aren't given here. A pair of members is compared in the methods that have both. The methods disagree on it if two put it in opposite orders, each by more than any stated margin, and it's otherwise too close to tell if one is within that margin. Signs are counted likewise. A percentage is null where the mean size is within the margin. Agreement between methods doesn't show that they're right.", "quantities": [{"quantity": "the reaction energy, in eV", "methods_and_checks": ["Plane-wave PAW DFT on slabs in the DFT code, with no zero-point terms. A learned potential proposed the structures, r²SCAN+rVV10 converged them, and any other method is a single point on those. This sort of step missed our check against measurements. Against 6 measured barriers to the desorption of H₂ from Si, Ge and diamond, and of HCl and HBr from Ge, with zero-point terms added and the lowest of our mechanisms for each, r²SCAN+rVV10 was off by 0.33 eV on average (15% of their mean size), and too high in 4. On the same structures the error was 0.34 eV (15%) in HSE06-D3(BJ), 0.43 eV (19%) in rev-vdW-DF2, 0.49 eV (21%) in RPBE. Of 8 differences over 0.3 eV between those cases, r²SCAN+rVV10 had the right sign in 8, and was off by 0.63 eV (39%) on average. Most of the references rest on desorption peaks with an assumed prefactor, and are uncertain by about 15%. The largest misses, on diamond, are each for one mechanism. RPBE has no dispersion term, so can put a state that dispersion binds, as it does a large adsorbed molecule, far too high. The methods' agreement is therefore also counted without it."], "members": [{"member": "GaN, at two bonded surface atoms (Ga–CH₃ and N–H)", "r²SCAN+rVV10": 0.92, "HSE06-D3(BJ)": 0.99, "rev-vdW-DF2": 0.79, "RPBE": 0.35, "ωB97M-V": 0.99}, {"member": "InN, at two bonded surface atoms (In–CH₃ and N–H)", "note": "Its own record lists a doubt.", "r²SCAN+rVV10": 1.05, "HSE06-D3(BJ)": 1.16, "rev-vdW-DF2": 0.9, "RPBE": 0.52, "ωB97M-V": 1.2}], "agreement": {"margin": 0.03, "all methods but RPBE": {"on_each_member's_sign": {"agree": 2, "disagree": 0}, "on_each_pair's_order": {"agree": 1, "disagree": 0}}, "all methods": {"on_each_member's_sign": {"agree": 2, "disagree": 0}, "on_each_pair's_order": {"agree": 1, "disagree": 0}}, "HSE06-D3(BJ) against r²SCAN+rVV10": {"on_each_member's_sign": {"agree": 2, "disagree": 0}, "on_each_pair's_order": {"agree": 1, "disagree": 0}, "mean_difference": 0.09, "mean_absolute_difference_as_percent_of_the_mean_size": 9.1, "mean_absolute_difference_in_changes_between_members_as_percent_of_their_mean_size": 30.8}, "rev-vdW-DF2 against r²SCAN+rVV10": {"on_each_member's_sign": {"agree": 2, "disagree": 0}, "on_each_pair's_order": {"agree": 1, "disagree": 0}, "mean_difference": -0.14, "mean_absolute_difference_as_percent_of_the_mean_size": 14.2, "mean_absolute_difference_in_changes_between_members_as_percent_of_their_mean_size": 15.4}, "ωB97M-V against r²SCAN+rVV10": {"on_each_member's_sign": {"agree": 2, "disagree": 0}, "on_each_pair's_order": {"agree": 1, "disagree": 0}, "mean_difference": 0.11, "mean_absolute_difference_as_percent_of_the_mean_size": 11.2, "mean_absolute_difference_in_changes_between_members_as_percent_of_their_mean_size": 61.5}, "RPBE against r²SCAN+rVV10": {"on_each_member's_sign": {"agree": 2, "disagree": 0}, "on_each_pair's_order": {"agree": 1, "disagree": 0}, "mean_difference": -0.55, "mean_absolute_difference_as_percent_of_the_mean_size": 55.8, "mean_absolute_difference_in_changes_between_members_as_percent_of_their_mean_size": 30.8}}}]}